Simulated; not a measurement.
{"formula": "Ti3W2O12", "space_group": "Pbcn", "property": "elastic stiffness", "method": {"name": "r²SCAN, from the stresses under strains of about 1% with the atoms relaxed, at 0 K", "program": "dft", "known_error": "In our tests of r²SCAN on semiconductors and insulators without moments, the bulk modulus was typically 6% from the measured one (167 crystals), and the shear modulus 4%, mostly too high (57)."}, "notes": ["The constants are the independent ones, in Voigt's notation, with x along a and y in the plane of a and b.", "The first three moduli are a polycrystal's, as Hill's means of Reuss's and Voigt's bounds, and they give the sound speeds and the Debye temperature. The hydrostatic bulk modulus is a single crystal's, in the limit of zero pressure. The minimum conductivity is Cahill's estimate of what vibrations alone would carry in the same solid fully disordered, at high temperature, and isn't the crystal's.", "An elastically stable crystal can still have unstable vibrations.", "The values leave out spin–orbit coupling.", "The remaining notes are on the crystal's structure and ground state.", "The gap in r²SCAN is typically 20 to 30% too narrow, by our tests."], "structure": {"cell": {"a": 12.956, "b": 9.249, "c": 9.326}, "sites": [["Ti", "4c", 0, 0.025, 0.25], ["Ti", "8d", 0.1411, 0.3925, 0.615], ["W", "8d", 0.1208, 0.2481, 0.9677], ["O", "8d", 0.0219, 0.3146, 0.5668], ["O", "8d", 0.0676, 0.1383, 0.1222], ["O", "8d", 0.0915, 0.0895, 0.8415], ["O", "8d", 0.1373, 0.4132, 0.0842], ["O", "8d", 0.1628, 0.3559, 0.8034], ["O", "8d", 0.2459, 0.3146, 0.5052]], "relaxed_in": "r²SCAN", "starting_structure": "a calculated one from the Alexandria database"}, "values": {"bulk_modulus_GPa": 61.6, "shear_modulus_GPa": 31.6, "young_modulus_GPa": 80.9, "poisson_ratio": 0.28, "elastically_stable": true, "elastic_constants_GPa": {"C11": 74.3, "C12": 27.7, "C13": 29.2, "C22": 135, "C23": 71.8, "C33": 132, "C44": 39.8, "C55": 25.3, "C66": 27.1}, "density_g_per_cm3": 4.18, "hydrostatic_bulk_modulus_GPa": 56.8, "bulk_modulus_bounds_GPa": [56.8, 66.4], "shear_modulus_bounds_GPa": [30.6, 32.6], "universal_anisotropy_index": 0.49, "bulk_over_shear_modulus": 1.95, "young_moduli_along_x_y_z_GPa": [66.4, 93.4, 90.2], "linear_compressibilities_along_x_y_z_per_TPa": [10.9, 3.42, 3.32], "longitudinal_sound_speed_km_per_s": 4.98, "transverse_sound_speed_km_per_s": 2.75, "mean_sound_speed_km_per_s": 3.06, "debye_temperature_K": 359, "minimum_lattice_thermal_conductivity_W_per_m_K": 0.9}, "ground_state": {"method": "r²SCAN", "program": "dft", "energy_above_hull_meV_per_atom": 106, "magnetic_order": "none"}, "run_times": {"this_property": ["r²SCAN relaxation in a fixed cell for the elastic constants, 7 runs (68 atoms, 24 k-points): from 20 s (2 steps) to 95 s (7 steps) on 16 vCPUs (AMD EPYC), summing to 6.9 min."]}}